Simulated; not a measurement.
{"series": "Conductors on both sides of about 10 Å of melt-quenched W2C", "what_changes": "the conductor", "about": "These values are gathered from the members' own records, and the series may have further members that aren't given here. A pair of members is compared in the methods that have both. The methods disagree on it if two put it in opposite orders, each by more than any stated margin, and it's otherwise too close to tell if one is within that margin. Signs are counted likewise. A percentage is null where the mean size is within the margin. Agreement between methods doesn't show that they're right.", "quantities": [{"quantity": "the specific resistance at 300 K, in fΩ m²", "methods_and_checks": ["Landauer transmission at zero bias between perfect leads, by plane-wave DFT, with every method on one structure. The value is 1/G − (1/G₁ + 1/G₂)/2, where G₁ and G₂ are the ballistic conductances of the two leads alone. Each quenched film is another random sample. In our first ten, a film's three samples spanned a median 19% in resistance, and 5% (but up to 42%) in rigid work. So a difference of that size between members may be chance, however well the methods agree on it. This method missed its lab check. On sharp joins of 27 pairs of elemental metals, the main method differed from the resistances measured in cold, mostly sputtered multilayers by a factor of 1.8 on average, with 16 too high, and several off by over threefold. A magnet counted by a quarter of the sum of its two spins' resistances. Without the 4 pairs that mix most in those samples the mean factor was 1.6. Where two pairs' measurements differ by over 75%, it ordered them rightly 83% of the time. Through a layer of h-BN it was many orders of magnitude under the one measurement, whose transferred sheet may not have been in clean contact. We found no usable measurement for a conducting liner, a residue or a compound's join."], "members": [{"member": "Cu(111)", "note": "The film is disordered, apart from any layering: in its most ordered slice of 16 heavy atoms, the strongest Bragg peak off the normal has 0.72 of a lattice's amplitude, against 0.70 for random places. Of its 20 C atoms, the lower lead bonds to 3 and the upper to 3. Other samples, in r²SCAN: 2.58 (0.14 J/m² higher) and 2.32 (0.21 J/m² higher).", "r²SCAN": 2.31, "PBEsol": 2.24, "LAK": 2.4}, {"member": "Ir(111)", "note": "The film is disordered, apart from any layering: in its most ordered slice of 16 heavy atoms, the strongest Bragg peak off the normal has 0.82 of a lattice's amplitude, against 0.71 for random places. Of its 20 C atoms, the lower lead bonds to 3 and the upper to 2. Other samples, in r²SCAN: 2.44 (0.06 J/m² higher) and 2.54 (0.44 J/m² higher).", "r²SCAN": 2.86, "PBEsol": 2.69, "LAK": 3.05, "PBEsol+SOC": 2.8}, {"member": "Mo(110)", "note": "The film is disordered, apart from any layering: in its most ordered slice of 16 heavy atoms, the strongest Bragg peak off the normal has 0.79 of a lattice's amplitude, against 0.69 for random places. Of its 22 C atoms, the lower lead bonds to 4 and the upper to 4. So its formula is only what was put in, and its own metal has less C to itself than in bulk W2C. Other samples, in r²SCAN: 2.77 (0.18 J/m² higher) and 2.77 (0.24 J/m² higher).", "r²SCAN": 2.57, "PBEsol": 2.44, "LAK": 2.74}, {"member": "NiAl(110)", "note": "The film is partly ordered: in its most ordered slice of 16 heavy atoms, the strongest Bragg peak off the normal has 0.87 of a lattice's amplitude, against 0.72 for random places. Of its 24 C atoms, the lower lead bonds to 4 and the upper to 2. Other samples, in r²SCAN: 2.74 (0.10 J/m² higher) and 3.08 (0.14 J/m² higher).", "r²SCAN": 2.88, "PBEsol": 2.76, "LAK": 2.99}, {"member": "Rh(111)", "note": "The film is disordered, apart from any layering: in its most ordered slice of 16 heavy atoms, the strongest Bragg peak off the normal has 0.76 of a lattice's amplitude, against 0.70 for random places. Of its 20 C atoms, the lower lead bonds to 1 and the upper to 3. Other samples, in r²SCAN: 2.73 (0.02 J/m² higher) and 2.54 (0.35 J/m² higher).", "r²SCAN": 2.47, "PBEsol": 2.37, "LAK": 2.59}, {"member": "Ru(0001)", "note": "The film is disordered, apart from any layering: in its most ordered slice of 16 heavy atoms, the strongest Bragg peak off the normal has 0.77 of a lattice's amplitude, against 0.69 for random places. Of its 20 C atoms, the lower lead bonds to 6 and the upper to 2. So its formula is only what was put in, and its own metal has less C to itself than in bulk W2C. Other samples, in r²SCAN: 2.28 (0.20 J/m² higher) and 2.12 (0.33 J/m² higher).", "r²SCAN": 2.26, "PBEsol": 2.17, "LAK": 2.37}, {"member": "RuAl(110)", "note": "The film is disordered, apart from any layering: in its most ordered slice of 16 heavy atoms, the strongest Bragg peak off the normal has 0.81 of a lattice's amplitude, against 0.70 for random places. Of its 20 C atoms, the lower lead bonds to 2 and the upper to 2. Other samples, in r²SCAN: 3.92 (0.31 J/m² higher) and 3.68 (0.43 J/m² higher).", "r²SCAN": 3.63, "PBEsol": 3.37, "LAK": 3.89}, {"member": "W(110)", "note": "The film is disordered, apart from any layering: in its most ordered slice of 16 heavy atoms, the strongest Bragg peak off the normal has 0.83 of a lattice's amplitude, against 0.72 for random places. Of its 22 C atoms, the lower lead bonds to 4 and the upper to 5. So its formula is only what was put in, and its own metal has less C to itself than in bulk W2C. Other samples, in r²SCAN: 3.27 (0.35 J/m² higher) and 3.46 (0.38 J/m² higher).", "r²SCAN": 3.07, "PBEsol": 2.85, "LAK": 3.33, "PBEsol+SOC": 3.13}], "agreement": {"margin": 0.02, "all methods": {"on_each_member's_sign": {"agree": 8, "disagree": 0}, "on_each_pair's_order": {"agree": 27, "disagree": 1}}, "PBEsol against r²SCAN": {"on_each_member's_sign": {"agree": 8, "disagree": 0}, "on_each_pair's_order": {"agree": 27, "disagree": 0, "too_close_to_tell": 1}, "mean_difference": -0.145, "mean_absolute_difference_as_percent_of_the_mean_size": 5.3, "mean_absolute_difference_in_changes_between_members_as_percent_of_their_mean_size": 14.8}, "LAK against r²SCAN": {"on_each_member's_sign": {"agree": 8, "disagree": 0}, "on_each_pair's_order": {"agree": 27, "disagree": 0, "too_close_to_tell": 1}, "mean_difference": 0.164, "mean_absolute_difference_as_percent_of_the_mean_size": 5.9, "mean_absolute_difference_in_changes_between_members_as_percent_of_their_mean_size": 15.0}, "PBEsol+SOC against r²SCAN": {"on_each_member's_sign": {"agree": 2, "disagree": 0}, "on_each_pair's_order": {"agree": 1, "disagree": 0}, "mean_difference": 0.0, "mean_absolute_difference_as_percent_of_the_mean_size": 2.0, "mean_absolute_difference_in_changes_between_members_as_percent_of_their_mean_size": 57.1}}}, {"quantity": "the least rigid work of separation that was found, in J/m²", "methods_and_checks": ["Plane-wave DFT, at 0 K, with the other methods as single points. Each quenched film is another random sample. In our first ten, a film's three samples spanned a median 19% in resistance, and 5% (but up to 42%) in rigid work. So a difference of that size between members may be chance, however well the methods agree on it. The stack is parted at the weakest rigid cut that was found, which may run through the film, along one of its faces or just inside a lead. The rigid work of separation leaves each half's atoms as they were. Works of adhesion missed our lab check, on 12 similar pairs, nearly all with Cu. Clean cells at 0 K differed from the measurements, most of which were made hot, by 99% of their size on average (10 too high)."], "members": [{"member": "Cu(111)", "note": "The film is disordered, apart from any layering: in its most ordered slice of 16 heavy atoms, the strongest Bragg peak off the normal has 0.72 of a lattice's amplitude, against 0.70 for random places. Of its 20 C atoms, the lower lead bonds to 3 and the upper to 3. The cut leaves the film whole, and tears 14 Cu from the upper lead (whose planes have 14). Other samples, in r²SCAN: 3.10 and 3.10.", "r²SCAN": 3.12, "PBEsol": 3.26, "RPBE": 2.25}, {"member": "Ir(111)", "note": "The film is disordered, apart from any layering: in its most ordered slice of 16 heavy atoms, the strongest Bragg peak off the normal has 0.82 of a lattice's amplitude, against 0.71 for random places. Of its 20 C atoms, the lower lead bonds to 3 and the upper to 2. The cut leaves the film whole, and tears 12 Ir from the upper lead (whose planes have 12). Other samples, in r²SCAN: 4.14 and 4.21.", "r²SCAN": 4.14, "PBEsol": 4.53, "RPBE": 3.37}, {"member": "Mo(110)", "note": "The film is disordered, apart from any layering: in its most ordered slice of 16 heavy atoms, the strongest Bragg peak off the normal has 0.79 of a lattice's amplitude, against 0.69 for random places. Of its 22 C atoms, the lower lead bonds to 4 and the upper to 4. So its formula is only what was put in, and its own metal has less C to itself than in bulk W2C. The cut leaves 10 W + 6 C of the film below it and 34 W + 16 C above. Other samples, in r²SCAN: 6.21 and 5.90.", "r²SCAN": 5.83, "PBEsol": 6.14, "RPBE": 5.07}, {"member": "NiAl(110)", "note": "The film is partly ordered: in its most ordered slice of 16 heavy atoms, the strongest Bragg peak off the normal has 0.87 of a lattice's amplitude, against 0.72 for random places. Of its 24 C atoms, the lower lead bonds to 4 and the upper to 2. The cut leaves the film whole, and tears 8 Al + 8 Ni from the lower lead. Other samples, in r²SCAN: 3.48 and 3.51.", "r²SCAN": 3.5, "PBEsol": 3.6, "RPBE": 2.82}, {"member": "Rh(111)", "note": "The film is disordered, apart from any layering: in its most ordered slice of 16 heavy atoms, the strongest Bragg peak off the normal has 0.76 of a lattice's amplitude, against 0.70 for random places. Of its 20 C atoms, the lower lead bonds to 1 and the upper to 3. The cut leaves the film whole, and tears 12 Rh from the lower lead (whose planes have 12). Other samples, in r²SCAN: 3.69 and 3.73.", "r²SCAN": 3.69, "PBEsol": 4.11, "RPBE": 2.94}, {"member": "Ru(0001)", "note": "The film is disordered, apart from any layering: in its most ordered slice of 16 heavy atoms, the strongest Bragg peak off the normal has 0.77 of a lattice's amplitude, against 0.69 for random places. Of its 20 C atoms, the lower lead bonds to 6 and the upper to 2. So its formula is only what was put in, and its own metal has less C to itself than in bulk W2C. The cut leaves the film whole, and tears 12 Ru from the upper lead (whose planes have 12). Other samples, in r²SCAN: 5.28 and 5.31.", "r²SCAN": 5.38, "PBEsol": 5.81, "RPBE": 4.57}, {"member": "RuAl(110)", "note": "The film is disordered, apart from any layering: in its most ordered slice of 16 heavy atoms, the strongest Bragg peak off the normal has 0.81 of a lattice's amplitude, against 0.70 for random places. Of its 20 C atoms, the lower lead bonds to 2 and the upper to 2. The cut leaves the film whole, and tears 6 Al + 6 Ru from the lower lead. Other samples, in r²SCAN: 4.48 and 4.61.", "r²SCAN": 4.57, "PBEsol": 4.71, "RPBE": 3.84}, {"member": "W(110)", "note": "The film is disordered, apart from any layering: in its most ordered slice of 16 heavy atoms, the strongest Bragg peak off the normal has 0.83 of a lattice's amplitude, against 0.72 for random places. Of its 22 C atoms, the lower lead bonds to 4 and the upper to 5. So its formula is only what was put in, and its own metal has less C to itself than in bulk W2C. The cut parts the whole film cleanly from the upper lead. Other samples, in r²SCAN: 5.31 and 5.90.", "r²SCAN": 5.83, "PBEsol": 6.09, "RPBE": 5.09}], "agreement": {"margin": 0.05, "all methods": {"on_each_member's_sign": {"agree": 8, "disagree": 0}, "on_each_pair's_order": {"agree": 27, "disagree": 0, "too_close_to_tell": 1}}, "PBEsol against r²SCAN": {"on_each_member's_sign": {"agree": 8, "disagree": 0}, "on_each_pair's_order": {"agree": 27, "disagree": 0, "too_close_to_tell": 1}, "mean_difference": 0.274, "mean_absolute_difference_as_percent_of_the_mean_size": 6.1, "mean_absolute_difference_in_changes_between_members_as_percent_of_their_mean_size": 12.5}, "RPBE against r²SCAN": {"on_each_member's_sign": {"agree": 8, "disagree": 0}, "on_each_pair's_order": {"agree": 27, "disagree": 0, "too_close_to_tell": 1}, "mean_difference": -0.764, "mean_absolute_difference_as_percent_of_the_mean_size": 16.9, "mean_absolute_difference_in_changes_between_members_as_percent_of_their_mean_size": 5.1}}}]}